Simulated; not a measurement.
{"formula": "Y2PdSn2", "space_group": "C2/m", "property": "magnetic ground state among collinear orders", "method": {"name": "r²SCAN", "program": "dft", "known_error": "On metals with no moment on V to Ni or in an f shell in our tests, it told rightly whether a magnet has a net moment or is an antiferromagnet in 4 of 7, gave moments to 7 of 18 that have no magnetic order, and made weak magnets' moments several times too large. Its competing phases and elements may have used any of our builds. Put on one zero, their energies agreed within 0.13 meV per atom in nine of ten, but about one magnetic run in fifty ended in another state."}, "notes": ["The moments are spins alone, and a site's is that within a sphere whose radius is about 0.4 of its atom's shortest bond.", "A label such as Y1 counts that element's sites, in the structure's order.", "The values with spin–orbit coupling rest on a further run, with no atom moved and the spins started along c. All the others leave it out.", "The polarisation is averaged over about 0.1 eV."], "caution": "Some of these results are doubtful; see the notes after them.", "values": {"magnetic_order": "ferromagnetic", "kind_of_order_is_decided_in_this_method": true, "net_moment_μB_per_formula_unit": 0.5, "magnetisation_T": 0.048, "site_moments_μB": {"Y1": 0.05, "Y2": 0.15}, "spin_polarisation_at_fermi_level_percent": 49, "with_spin_orbit": {"sizes_of_spin_moments_μB": {"Y": {"from": 0.05, "to": 0.16}}, "net_spin_moment_μB_per_formula_unit": 0.54}, "without_it_on_the_same_k_points": {"sizes_of_spin_moments_μB": {"Y": {"from": 0.05, "to": 0.16}}, "net_spin_moment_μB_per_formula_unit": 0.54}, "list_of_orders": [{"order": "parallel spins", "energy_meV_per_magnetic_atom": 0}, {"order": "no moments", "energy_meV_per_magnetic_atom": 11.4}]}, "structure": {"cell": {"a": 11.028, "b": 4.553, "c": 10.869, "beta": 116.68}, "sites": [["Y", "4i", 0.0075, 0, 0.3309], ["Y", "4i", 0.1819, 0, 0.1093], ["Pd", "4i", 0.2806, 0, 0.6591], ["Sn", "4i", 0.351, 0, 0.4366], ["Sn", "4i", 0.4708, 0, 0.1195]], "relaxed_in": "r²SCAN", "starting_structure": "a calculated one from the Alexandria database"}, "ground_state": {"method": "r²SCAN", "program": "dft", "energy_above_hull_meV_per_atom": 21}, "notes_on_the_results": {"notes": ["By their coarse meshes of k-points, the list's energies can be several meV off.", "DFT often gives a metal weak moments that the real one lacks, so this one's may not be real.", "This is the lowest state found from 14 collinear starts. The list's distances and energies, per magnetic atom, are from rougher runs with fewer k-points, on the structure relaxed from parallel spins. With the two compared states relaxed and with the full k-points, the best other state lies 6.6 meV per magnetic atom higher. The atoms that count as magnetic here are half of the Y."]}}